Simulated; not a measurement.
{"material": "P2₁3 CoSi(100) on P-3m1 Sb₂Te(0001)", "family": "joints between two conductors", "design": {"substrate": "Sb2Te", "film": "CoSi", "fit": 1}, "method": "One abrupt interface between two stoichiometric slabs in vacuum, at 0 K, with the film strained to the substrate. Indices are on the axes of each space group's standard setting. Each crystal was relaxed beforehand in r²SCAN+rVV10 in VASP. The learned potential PET-MAD ranked its faces and endings, and with D3 chose the arrangement, and but for magnetic metals and some other magnets set the film's thinning and inner displacements and each slab's far face, which DFT holds as they are. r²SCAN+rVV10 in our DFT code (PAW, 480 eV, dipole correction) relaxed up to 6 Å on each side of the interface, and the same atoms of each slab alone, for up to three pairs of endings. The values are those of the pair with the highest work of separation less the cost of its two cuts, which is the potential's less what the bare slabs gain in DFT.", "check_against_measurements": {"summary": "The works were compared with published values for 30 pairs. The 6 pairs of solid elements, whose values rest on estimated surface energies, were 0.27 J/m² off (root mean square), but the 24 of a metal on a carbide, nitride or boride, mostly measured as liquid drops and then raised by 28% (the median by which the solid metals' calculated surface energies exceed their liquids' measured surface tensions), were 1.3 J/m² too high on average, and their differences hardly beat predicting none (1.15 against 1.26 J/m²). The work functions of 41 faces, nearly all of elements, were 0.31 eV off, and 0.11 eV too low on average. Works between other compounds, and the distance, are unchecked. About a fifth of the library was added after this comparison: most of its magnets, ordered alloys and semimetals, every crystal of over 24 atoms, and those with Pr, Nd or a noble gas.", "properties": {"work of separation": {"bar": "missed, with an error in a change of 1.18 J/m², against a bar of 0.45 and 1.44 for predicting no change", "least_change_taken_as_resolved": "1.45 J/m²"}, "contact potential": {"bar": "missed, with an error in a change of 0.41 eV, against a bar of 0.30 and 0.82 for predicting no change", "least_change_taken_as_resolved": "0.45 eV"}}}, "warnings": ["Nothing tests how far the two crystals would react in time, or whether this interface could be grown. Other faces, endings or oxygen contents can give very different values."], "caution": "Some of these results are doubtful; see the notes after them.", "substrate": {"formula": "Sb2Te", "space_group": "P-3m1", "lattice_lengths_A": [4.316, 4.316, 17.768], "face": "(0001)", "cells_in_the_ending": 1, "outer_planes_before_relaxing": "Sb, Sb at 1.5 Å", "on_the_relaxed_bare_face": "each element's outermost atom lies at a depth of 0.0 Å for Sb and 7.9 Å for Te", "bare_work_function_eV": 4.35}, "film": {"formula": "CoSi", "space_group": "P2_13", "lattice_lengths_A": [4.376, 4.376, 4.376], "face": "(100)", "cells_in_the_ending": 1, "outer_planes_before_relaxing": "CoSi, CoSi at 0.9 Å, CoSi at 2.2 Å", "on_the_relaxed_bare_face": "each element's outermost atom lies at a depth of 0.0 Å for Si and 0.0 Å for Co", "note": "The lattice lengths are the unstrained crystal's, and the bare levels the strained film's.", "bare_work_function_eV": 4.65}, "fit": "5 cells of CoSi(100) on 6 of Sb₂Te(0001), with [010] along [11-20], in 96.8 Å² and 174 atoms; the film is strained by +2.5% and −1.4% in the plane and −0.2% along its normal", "values": {"work_of_separation_J_per_m2": 1.2, "shortest_distance_across_A": 2.45, "contact_potential_eV": 0.3}, "standard_errors": {"contact_potential_eV": 0.08}, "definitions": {"work_of_separation_J_per_m2": "The energy to part the interface into two relaxed slabs, with the film still strained.", "shortest_distance_across_A": "The shortest distance between an atom of the substrate and one of the film.", "contact_potential_eV": "The film's work function less the substrate's, on the bare faces that join.", "standard_errors": "Rough allowances for tied endings, a field in a slab, charge in r²SCAN's bands or a semimetal's gap on the k-mesh. They aren't statistical, and leave out the method's own error."}, "search": ["the learned potential PET-MAD, with D3's dispersion, relaxed 32 placings of 2 pairs of endings, and has a work of separation of 1.32 J/m² for this one", "Sb₂Te ends, before relaxing and in one cell of its face, in Sb, Sb at 1.5 Å", "CoSi ends, before relaxing and in one cell of its face, in CoSi, CoSi at 0.9 Å, CoSi at 2.2 Å", "CoSi is chiral, and the search may have laid it in either hand"], "other_endings": ["in the same DFT with Sb₂Te ending in Te, Sb at 1.7 Å, which ranks 0.32 J/m² behind: contact potential +0.24 eV and work of separation 0.87 J/m², with a bare work function of 4.41 eV for Sb₂Te and Co–Te nearest across (its joined cell's furthest atom, of Te, moved 0.46 Å)"], "bonding": "shortest distance across 2.45 Å (Co–Sb, the film's atom first); contacts within 1.17 times their covalent radii and 0.7 Å of both atoms' shortest: Co–Sb 7.2 per nm² at 2.45–2.64 Å, Si–Sb 2.1 per nm² at 2.78–2.81 Å", "structure": {"cell_A": [[4.316, 0.0, 0.0], [0.0, 22.425, 0.0], [0.0, 0.0, 43.2]], "symbols": "Te Sb Te Sb Te Sb Sb Sb Sb Te Sb Te Sb Te Sb Sb Sb Sb Te Sb Te Sb Te Sb Sb Sb Sb Te Sb Te Sb Te Sb Sb Sb Sb Te Sb Te Sb Te Sb Sb Sb Sb Te Sb Te Sb Te Sb Sb Sb Sb Co Si Si Co Co Si Si Co Co Si Si Co Co Si Si Co Co Si Si Co Co Si Si Co Co Si Si Co Co Si Si Co Co Si Si Co Co Si Si Co Co Si Si Co Co Si Si Co Co Si Si Co Co Si Si Co Co Si Si Co Co Si Si Co Co Si Si Co Co Si Si Co Co Si Si Co Co Si Si Co Co Si Si Co Co Si Si Co Co Si Si Co Co Si Si Co Co Si Si Co Co Si Si Co Co Si Si Co Co Si Si Co Co Si Si Co Co Si Si Co", "substrate_atoms": 54, "positions_from_the_learned_potential_A": [[0.0, 2.49, 7.05], [2.16, 1.25, 8.72], [0.0, 0.0, 10.69], [0.0, 2.49, 12.61], [2.16, 1.25, 14.3], [0.0, 0.0, 16.85], [4.31, 2.5, 18.38], [2.15, 1.09, 20.55], [4.29, 22.34, 22.11], [2.16, 6.23, 7.05], [0.0, 4.99, 8.72], [2.16, 3.74, 10.69], [2.16, 6.23, 12.61], [4.32, 4.98, 14.3], [2.16, 3.74, 16.85], [2.16, 6.22, 18.39], [0.29, 5.37, 22.08], [2.45, 3.44, 22.84], [0.0, 9.97, 7.05], [2.16, 8.73, 8.72], [0.0, 7.48, 10.69], [0.0, 9.97, 12.61], [2.16, 8.72, 14.3], [0.0, 7.48, 16.85], [4.3, 9.97, 18.33], [2.05, 8.86, 20.52], [4.2, 8.26, 22.34], [2.16, 13.71, 7.05], [0.0, 12.46, 8.72], [2.16, 11.21, 10.69], [2.16, 13.7, 12.61], [4.32, 12.46, 14.3], [2.16, 11.21, 16.85], [2.14, 13.72, 18.36], [4.28, 12.4, 20.4], [2.1, 11.3, 21.98], [0.0, 17.44, 7.05], [2.16, 16.2, 8.72], [0.0, 14.95, 10.69], [0.0, 17.44, 12.61], [2.16, 16.2, 14.3], [0.0, 14.95, 16.85], [4.31, 17.46, 18.39], [2.06, 16.02, 20.76], [4.16, 14.63, 22.17], [2.16, 21.18, 7.05], [0.0, 19.94, 8.72], [2.16, 18.69, 10.69], [2.16, 21.18, 12.61], [0.0, 19.93, 14.3], [2.16, 18.69, 16.85], [2.19, 21.27, 18.44], [0.62, 19.8, 20.78], [2.9, 18.42, 22.24], [0.55, 11.57, 36.09], [2.72, 12.39, 36.15], [0.5, 13.81, 35.55], [2.69, 10.2, 35.3], [1.8, 12.49, 34.02], [3.99, 11.59, 34.02], [1.82, 10.18, 33.23], [3.94, 13.77, 33.14], [0.53, 11.53, 31.89], [2.65, 12.42, 31.85], [0.49, 13.83, 31.05], [2.69, 10.25, 30.99], [1.79, 12.49, 29.73], [3.99, 11.59, 29.68], [1.84, 10.19, 28.86], [3.95, 13.77, 28.83], [0.55, 11.53, 27.57], [2.67, 12.43, 27.49], [0.49, 13.84, 26.69], [2.71, 10.27, 26.65], [1.79, 12.5, 25.4], [4.0, 11.62, 25.14], [1.79, 10.19, 24.52], [3.92, 13.92, 24.52], [0.55, 16.06, 36.09], [2.72, 16.88, 36.15], [0.5, 18.29, 35.55], [2.69, 14.68, 35.3], [1.8, 16.98, 34.02], [3.99, 16.08, 34.02], [1.82, 14.66, 33.23], [3.94, 18.25, 33.14], [0.53, 16.01, 31.89], [2.65, 16.91, 31.85], [0.49, 18.32, 31.05], [2.69, 14.73, 30.99], [1.79, 16.98, 29.73], [3.99, 16.08, 29.68], [1.83, 14.66, 28.88], [3.94, 18.26, 28.84], [0.53, 16.01, 27.59], [2.65, 16.91, 27.51], [0.45, 18.32, 26.72], [2.71, 14.75, 26.7], [1.74, 16.96, 25.45], [3.94, 16.12, 25.21], [1.77, 14.71, 24.62], [3.82, 18.33, 24.57], [0.55, 20.54, 36.09], [2.72, 21.36, 36.15], [0.5, 0.35, 35.55], [2.69, 19.17, 35.3], [1.8, 21.46, 34.02], [3.99, 20.56, 34.02], [1.82, 19.15, 33.23], [3.94, 0.31, 33.14], [0.53, 20.5, 31.89], [2.65, 21.39, 31.85], [0.49, 0.38, 31.05], [2.69, 19.22, 30.99], [1.79, 21.46, 29.73], [3.99, 20.56, 29.68], [1.82, 19.15, 28.88], [3.95, 0.32, 28.82], [0.53, 20.5, 27.58], [2.65, 21.39, 27.51], [0.5, 0.37, 26.7], [2.66, 19.22, 26.7], [1.77, 21.42, 25.44], [3.94, 20.56, 25.2], [1.65, 19.18, 24.62], [3.95, 0.35, 24.52], [0.55, 2.6, 36.09], [2.72, 3.42, 36.15], [0.5, 4.84, 35.55], [2.69, 1.23, 35.3], [1.8, 3.52, 34.02], [3.99, 2.62, 34.02], [1.82, 1.21, 33.23], [3.94, 4.8, 33.14], [0.53, 2.56, 31.89], [2.65, 3.45, 31.85], [0.49, 4.86, 31.05], [2.69, 1.28, 30.99], [1.79, 3.52, 29.73], [3.99, 2.62, 29.68], [1.84, 1.22, 28.87], [3.94, 4.8, 28.82], [0.55, 2.56, 27.56], [2.66, 3.46, 27.49], [0.48, 4.86, 26.68], [2.71, 1.28, 26.66], [1.76, 3.49, 25.38], [4.01, 2.57, 25.23], [1.79, 1.15, 24.56], [3.86, 4.86, 24.52], [0.55, 7.08, 36.09], [2.72, 7.91, 36.15], [0.5, 9.32, 35.55], [2.69, 5.71, 35.3], [1.8, 8.01, 34.02], [3.99, 7.1, 34.02], [1.82, 5.69, 33.23], [3.94, 9.28, 33.14], [0.53, 7.04, 31.89], [2.65, 7.94, 31.85], [0.49, 9.35, 31.05], [2.69, 5.76, 30.99], [1.79, 8.01, 29.73], [3.99, 7.11, 29.68], [1.83, 5.69, 28.87], [3.95, 9.29, 28.82], [0.54, 7.04, 27.58], [2.66, 7.94, 27.5], [0.5, 9.37, 26.69], [2.68, 5.76, 26.69], [1.79, 7.98, 25.43], [3.96, 7.11, 25.26], [1.72, 5.78, 24.55], [3.95, 9.32, 24.54]], "relaxed_positions_A": [[0.0, 2.49, 7.05], [2.16, 1.25, 8.72], [0.0, 0.0, 10.69], [0.0, 2.49, 12.61], [2.16, 1.25, 14.3], [0.0, 0.0, 16.85], [4.32, 2.49, 18.37], [2.19, 1.1, 20.63], [4.31, 22.33, 22.16], [2.16, 6.23, 7.05], [0.0, 4.99, 8.72], [2.16, 3.74, 10.69], [2.16, 6.23, 12.61], [4.32, 4.98, 14.3], [2.16, 3.74, 16.85], [2.16, 6.22, 18.4], [0.25, 5.36, 22.06], [2.38, 3.49, 22.86], [0.0, 9.97, 7.05], [2.16, 8.73, 8.72], [0.0, 7.48, 10.69], [0.0, 9.97, 12.61], [2.16, 8.72, 14.3], [0.0, 7.48, 16.85], [4.3, 9.97, 18.34], [2.04, 8.83, 20.56], [4.19, 8.23, 22.38], [2.16, 13.71, 7.05], [0.0, 12.46, 8.72], [2.16, 11.21, 10.69], [2.16, 13.7, 12.61], [4.32, 12.46, 14.3], [2.16, 11.21, 16.85], [2.15, 13.71, 18.37], [4.29, 12.36, 20.46], [2.13, 11.26, 22.04], [0.0, 17.44, 7.05], [2.16, 16.2, 8.72], [0.0, 14.95, 10.69], [0.0, 17.44, 12.61], [2.16, 16.2, 14.3], [0.0, 14.95, 16.85], [4.32, 17.46, 18.37], [2.04, 16.0, 20.83], [4.14, 14.6, 22.2], [2.16, 21.18, 7.05], [0.0, 19.94, 8.72], [2.16, 18.69, 10.69], [2.16, 21.18, 12.61], [0.0, 19.93, 14.3], [2.16, 18.69, 16.85], [2.17, 21.25, 18.44], [0.64, 19.77, 20.86], [2.91, 18.39, 22.31], [0.56, 11.56, 36.17], [2.73, 12.38, 36.23], [0.51, 13.8, 35.63], [2.7, 10.19, 35.37], [1.81, 12.49, 34.09], [4.0, 11.58, 34.1], [1.83, 10.17, 33.3], [3.95, 13.76, 33.22], [0.54, 11.52, 31.97], [2.66, 12.42, 31.93], [0.5, 13.83, 31.12], [2.7, 10.24, 31.07], [1.8, 12.49, 29.8], [4.0, 11.59, 29.75], [1.85, 10.19, 28.93], [3.96, 13.77, 28.9], [0.55, 11.53, 27.61], [2.68, 12.42, 27.55], [0.5, 13.83, 26.76], [2.72, 10.25, 26.69], [1.8, 12.5, 25.46], [4.0, 11.63, 25.19], [1.78, 10.2, 24.59], [3.91, 13.94, 24.56], [0.56, 16.05, 36.17], [2.73, 16.87, 36.23], [0.51, 18.29, 35.63], [2.7, 14.67, 35.37], [1.81, 16.97, 34.09], [4.0, 16.07, 34.1], [1.83, 14.66, 33.3], [3.95, 18.24, 33.22], [0.54, 16.01, 31.97], [2.66, 16.9, 31.93], [0.5, 18.31, 31.12], [2.7, 14.73, 31.07], [1.8, 16.97, 29.8], [4.0, 16.07, 29.75], [1.84, 14.66, 28.95], [3.95, 18.27, 28.91], [0.53, 16.01, 27.63], [2.65, 16.91, 27.58], [0.45, 18.31, 26.79], [2.71, 14.73, 26.76], [1.75, 16.97, 25.49], [3.95, 16.13, 25.27], [1.77, 14.72, 24.7], [3.8, 18.35, 24.63], [0.56, 20.53, 36.17], [2.73, 21.35, 36.23], [0.51, 0.35, 35.63], [2.7, 19.16, 35.37], [1.81, 21.46, 34.09], [4.0, 20.55, 34.1], [1.83, 19.14, 33.3], [3.95, 0.3, 33.22], [0.54, 20.49, 31.97], [2.66, 21.39, 31.93], [0.5, 0.37, 31.12], [2.7, 19.21, 31.07], [1.8, 21.46, 29.8], [4.0, 20.56, 29.75], [1.83, 19.15, 28.95], [3.96, 0.32, 28.89], [0.53, 20.5, 27.63], [2.65, 21.39, 27.57], [0.5, 0.37, 26.77], [2.65, 19.21, 26.74], [1.77, 21.43, 25.48], [3.94, 20.59, 25.27], [1.63, 19.19, 24.69], [3.93, 0.37, 24.56], [0.56, 2.59, 36.17], [2.73, 3.41, 36.23], [0.51, 4.83, 35.63], [2.7, 1.22, 35.37], [1.81, 3.52, 34.09], [4.0, 2.61, 34.1], [1.83, 1.2, 33.3], [3.95, 4.79, 33.22], [0.54, 2.55, 31.97], [2.66, 3.45, 31.93], [0.5, 4.86, 31.12], [2.7, 1.27, 31.07], [1.8, 3.52, 29.8], [4.0, 2.62, 29.75], [1.84, 1.21, 28.94], [3.96, 4.8, 28.89], [0.55, 2.55, 27.62], [2.67, 3.45, 27.56], [0.48, 4.86, 26.74], [2.71, 1.27, 26.71], [1.77, 3.5, 25.43], [4.01, 2.59, 25.3], [1.78, 1.17, 24.62], [3.86, 4.84, 24.54], [0.56, 7.08, 36.17], [2.73, 7.9, 36.23], [0.51, 9.32, 35.63], [2.7, 5.7, 35.37], [1.81, 8.0, 34.09], [4.0, 7.1, 34.1], [1.83, 5.69, 33.3], [3.95, 9.27, 33.22], [0.54, 7.04, 31.97], [2.66, 7.93, 31.93], [0.5, 9.34, 31.12], [2.7, 5.76, 31.07], [1.8, 8.0, 29.8], [4.0, 7.1, 29.75], [1.84, 5.7, 28.94], [3.96, 9.29, 28.89], [0.54, 7.04, 27.63], [2.67, 7.94, 27.57], [0.5, 9.36, 26.75], [2.69, 5.75, 26.73], [1.79, 7.98, 25.48], [3.97, 7.11, 25.32], [1.72, 5.78, 24.63], [3.94, 9.32, 24.58]], "largest_force_eV_per_A": 0.02}, "notes_on_the_results": {"warnings": ["Sb₂Te has few states at its Fermi level, which its faces, strain or doping can therefore move, and it's calculated without spin–orbit coupling. On this k-mesh its slab shows a gap of 0.17 eV, within which that level is unsure, and the standard errors allow half of it.", "The joined cell has rearranged, moving an atom of Sb in Sb₂Te by 1.4 Å, and another search could end elsewhere."]}, "run_times": ["structure search with the learned potential PET-MAD and D3 (174 atoms): 309 s on 16 vCPUs (AMD EPYC).", "r²SCAN+rVV10 relaxation of a slab in our DFT code, 5 runs (54 to 174 atoms): 57 to 1,417 s each on 16 vCPUs (Intel Xeon).", "r²SCAN+rVV10 single point of a slab in our DFT code, 3 runs (120 to 174 atoms): 234 to 726 s each on 60 vCPUs (AMD EPYC, Intel Xeon).", "r²SCAN+rVV10 single point of a slab in our DFT code, 2 runs (54 atoms): 215 to 223 s each on 16 vCPUs (AMD EPYC, Intel Xeon)."]}